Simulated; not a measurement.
{"formula": "LiH2C5O4", "space_group": "P-1", "property": "electric field gradients and quadrupole couplings", "method": {"name": "r²SCAN", "program": "dft", "known_error": "In our tests on 74 crystals, 83 quadrupole couplings of various elements lay typically 10% from the measured ones, and within 25% four times in five, though small ones can be far off."}, "notes": ["The gradients are for atoms at rest. Vzz is the tensor's principal value of largest size. A coupling is the size of eQVzz/h, for the isotope's tabulated quadrupole moment Q (Stone, IAEA, INDC(NDS)-0833, 2021). A site's number counts its element's sites in the structure's order.", "Our tests had no ²H. Where water or a CH₃, NH₃ or NH₄ group turns, a measured coupling is an average, and can be far smaller.", "The remaining notes are on the crystal's structure and ground state.", "The gap in r²SCAN is typically 20 to 30% too narrow, by our tests."], "structure": {"cell": {"a": 5.067, "b": 7.146, "c": 7.271, "alpha": 83.01, "beta": 75.9, "gamma": 81.79}, "sites": [["Li", "2i", 0.2494, 0.0308, 0.387], ["H", "2i", 0.1775, 0.1654, 0.0439], ["H", "2i", 0.3523, 0.4382, 0.3339], ["C", "2i", 0.0985, 0.3135, 0.0262], ["C", "2i", 0.1472, 0.6208, 0.8538], ["C", "2i", 0.2501, 0.4278, 0.8815], ["C", "2i", 0.2762, 0.7684, 0.7056], ["C", "2i", 0.4934, 0.6768, 0.2317], ["O", "2i", 0.1217, 0.8976, 0.6405], ["O", "2i", 0.2997, 0.5827, 0.3378], ["O", "2i", 0.4643, 0.2412, 0.3427], ["O", "2i", 0.467, 0.8507, 0.2205]], "relaxed_in": "r²SCAN", "starting_structure": "a measured one from the Crystallography Open Database"}, "values": {"sites": {"Li": {"Vzz_1e21_V_per_m2": 0.033, "asymmetry": 0.77, "Vzz_axis": "at 88° to its shortest bond (to O)", "isotope": "7Li", "quadrupole_coupling_size_MHz": 0.032, "highest_NQR_line_MHz": 0.018}, "H1": {"Vzz_1e21_V_per_m2": 2.82, "asymmetry": 0.04, "isotope": "2H", "quadrupole_coupling_size_MHz": 0.195, "highest_NQR_line_MHz": 0.148}, "H2": {"Vzz_1e21_V_per_m2": 1.76, "asymmetry": 0.24, "isotope": "2H", "quadrupole_coupling_size_MHz": 0.122, "highest_NQR_line_MHz": 0.099}, "C1": {"Vzz_1e21_V_per_m2": 3.64, "asymmetry": 0.2}, "C2": {"Vzz_1e21_V_per_m2": 2.56, "asymmetry": 0.38}, "C3": {"Vzz_1e21_V_per_m2": 2.33, "asymmetry": 0.58}, "C4": {"Vzz_1e21_V_per_m2": 3.73, "asymmetry": 0.26}, "C5": {"Vzz_1e21_V_per_m2": 3.51, "asymmetry": 0.63}, "O1": {"Vzz_1e21_V_per_m2": -13.0, "asymmetry": 0.55, "isotope": "17O", "quadrupole_coupling_size_MHz": 8.04, "highest_NQR_line_MHz": 2.29}, "O2": {"Vzz_1e21_V_per_m2": 11.8, "asymmetry": 0.04, "isotope": "17O", "quadrupole_coupling_size_MHz": 7.3, "highest_NQR_line_MHz": 2.19}, "O3": {"Vzz_1e21_V_per_m2": -11.5, "asymmetry": 0.8, "isotope": "17O", "quadrupole_coupling_size_MHz": 7.14, "highest_NQR_line_MHz": 1.95}, "O4": {"Vzz_1e21_V_per_m2": -14.6, "asymmetry": 0.23, "isotope": "17O", "quadrupole_coupling_size_MHz": 9.06, "highest_NQR_line_MHz": 2.69}}}, "ground_state": {"method": "r²SCAN", "program": "dft", "energy_above_hull_meV_per_atom": 135, "magnetic_order": "none"}, "run_times": {"this_property": ["r²SCAN single point with electric field gradients (24 atoms, 168 k-points): 12 s on 16 vCPUs (AMD EPYC)."]}}